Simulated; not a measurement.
{"formula": "SrPd2Zn3", "space_group": "Cmcm", "property": "orbital make-up of the electronic states", "method": {"name": "r²SCAN, with Löwdin's projections of the states", "program": "our DFT code", "known_error": "In our tests on 61 crystals, our DFT code and VASP agreed within 0.05 eV on a centre and 1 point on a share nine times in ten, but another choice of orbitals often changes a share by 10 to 60% of itself, and typically moves a centre by 0.1 eV, or by 0.3 for an early metal's d and 0.7 for a metal's p."}, "notes": ["Our DFT code projects the states on free atoms' orbitals, made orthogonal by Löwdin's method, and our own script averages over energy, so counts and shares are approximate.", "A shell's centre is the mean energy of the middle 80% of its filled states, over all its element's atoms, and its marks are the means around their 10% and 90% points. Its count includes its share of the bonds, so a formally empty shell has one too.", "In our tests against measurement (in arXiv:1505.05245 and arXiv:2007.11150), r²SCAN put the d states of Zn and Cd 1.6 to 3.2 eV too high.", "Energies are from the Fermi level, and states are counted down to −12 eV, or −17 for Zn 3d. A shell may have gaps between its marks, so its centre is a mean and needn't be a level. Weight in a distant band can pull a mark far out, and the centre too.", "Densities of states are of both spins, and are converged to about 5%, except beside narrow peaks and in dips. Those at the Fermi level are averaged over about 0.1 eV, so beside a steep edge they take in its tail.", "The empty d shell of Sr is projected on for the shares, and not for the counts.", "The d shell of Sr is wide enough to take in part of the neighbours' states, so its weight at the Fermi level can be too high."], "caution": "Some of these results are doubtful; see the notes after them.", "structure": {"cell": {"a": 10.019, "b": 8.131, "c": 5.602}, "sites": [["Sr", "4c", 0, 0.1681, 0.25], ["Pd", "8e", 0.2903, 0, 0], ["Zn", "4c", 0, 0.566, 0.25], ["Zn", "8g", 0.1878, 0.7731, 0.25]], "relaxed_in": "r²SCAN", "starting_structure": "a calculated one from the Alexandria database"}, "values": {"filled_shells": {"Pd 4d": {"electrons_per_atom": 9.6, "centre_eV": -3.24, "lower_mark_eV": -5.0, "upper_mark_eV": -2.0}, "Zn 3d": {"electrons_per_atom": 10.0, "centre_eV": -7.41, "lower_mark_eV": -7.8, "upper_mark_eV": -7.0}}, "states_at_the_fermi_level_per_eV_per_atom": 0.37, "mean_states_per_eV_per_atom_in_ranges_from_the_fermi_level": {"−1.5 to 0 eV": 0.32, "−0.3 to 0 eV": 0.41, "0 to 0.3 eV": 0.41, "0 to 1.5 eV": 0.42}, "shares_at_the_fermi_level_percent": {"Sr 4d": 28, "Pd 4d": 12, "Zn 3d": 1, "the rest": 59}, "states_at_the_fermi_level_per_eV_per_atom_of_its_element": {"Sr 4d": 0.63, "Pd 4d": 0.13, "Zn 3d": 0.007}}, "ground_state": {"method": "r²SCAN", "program": "our DFT code", "energy_above_hull_meV_per_atom": 23, "magnetic_order": "none"}, "notes_on_the_results": {"notes": ["Within 1.5 eV of the Fermi level the density of states, per eV and atom and averaged over about 0.1 eV, is highest (0.48) at +0.45 eV. Within 1.5 eV of the Fermi level it is lowest (0.18) at −0.95 eV.", "The rest of the states lies in shells that aren't named, such as most elements' outer s, or in no orbital, as between the atoms. At the Fermi level it is so large that the named shells are a poor description. Most metals' empty p shells aren't projected on, so their neighbours' counts and shares take in part of that weight.", "The remaining notes are on the crystal's structure and ground state.", "The crystal lies 23 meV per atom above another structure of this formula, one built by analogy with a form of CaNi₂Zn₃, in space group P6/mmm."]}, "run_times": {"this_property": ["Our DFT code, r²SCAN single point with density of states, 2 runs (12 atoms, 252 k-points, 1,452-point k-mesh for the density of states): 72 to 79 s each on 16 vCPUs (Intel Xeon).", "Of these, the runs added for the analysis of the shells (methods run: r²SCAN) used 21 vCPU-minutes.", "Of these, the runs added for the analysis of the Fermi level (methods run: r²SCAN) used 19 vCPU-minutes.", "A calculation may also rest on runs that weren't added for it."]}}